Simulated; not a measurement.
{"formula": "La3Si6N11", "space_group": "P4bm", "property": "core-level binding energy in X-ray photoemission", "of": {"line": "N 1s"}, "method": {"name": "HSE06 without the valence electrons' spin–orbit coupling, with a core electron taken out of one atom in a supercell of 80 atoms, and the valence electrons relaxed (ΔSCF)", "program": "dft", "known_error": "In our tests without moments, this calculation in HSE06 missed 25 measured lines of B to Ti by 0.45 eV on average, mostly on the low side."}, "notes": ["The hole leaves the supercell charged. The DFT code adds 0.40 eV for its periodic images, with the electrons' permittivity of 4.9 to 5.2 that it gives in r²SCAN.", "Counted from the valence band's top, an energy tells as much of that top as of the atom's charge, and a spectrum that is counted from the Fermi level would lie higher.", "The sites of N are numbered as the structure lists them, and a value without a site is the mean over its atoms.", "The energies are the calculation's own, with no measured line to set their scale. In the supercell, the DFT code's search for a lower state of the electrons was off. Satellites, vibrations and surfaces are left out.", "The remaining notes are on the crystal's structure and ground state.", "The gap in r²SCAN is typically 20 to 30% too narrow, by our tests."], "structure": {"cell": {"a": 10.197, "c": 4.85}, "sites": [["La", "2a", 0, 0, 0], ["La", "4c", 0.181, 0.681, 0.0132], ["Si", "4c", 0.3833, 0.8833, 0.0442], ["Si", "8d", 0.0783, 0.2094, 0.5344], ["N", "2b", 0.5, 0, 0.0696], ["N", "4c", 0.3463, 0.8463, 0.6981], ["N", "8d", 0.0744, 0.233, 0.1817], ["N", "8d", 0.0799, 0.822, 0.6406]], "relaxed_in": "r²SCAN", "starting_structure": "a measured one from the Crystallography Open Database"}, "values": {"binding_energy_from_the_valence_band_top_eV": 394.61, "binding_energy_from_the_valence_band_top_by_site_eV": {"N1": 394.54, "N2": 395.18, "N3": 394.56, "N4": 394.38}, "counted_from": "the valence band's top"}, "ground_state": {"method": "r²SCAN", "program": "dft", "energy_above_hull_meV_per_atom": 0, "magnetic_order": "none"}, "notes_on_the_results": {"notes": ["The same calculation in plain r²SCAN gives a mean of 395.55 eV. Part of that difference is the core's own, and alike in all of the element's crystals."]}, "run_times": {"this_property": ["HSE06 single point (40 atoms, 8 k-points): 35 s on 16 vCPUs (AMD EPYC).", "r²SCAN DFPT permittivity and Born charges with their ground state (40 atoms, 24 k-points, further k-points of its own for the field's response): 41 s on 16 vCPUs (AMD EPYC).", "pydefect, image-charge correction: 2 s on 4 vCPUs (AMD EPYC).", "HSE06 ΔSCF core-level binding energy from a ground state and a spin-polarised core-hole run, 2 runs (80 atoms, 4 k-points): 22 to 28 min each on 16 vCPUs (AMD EPYC).", "HSE06 ΔSCF core-level binding energy from a ground state and a spin-polarised core-hole run, 2 runs (80 atoms, 4 k-points): 19 to 20 min each on 32 vCPUs (AMD EPYC).", "r²SCAN single point (40 atoms, 8 k-points): 12 s on 4 vCPUs (AMD EPYC).", "r²SCAN ΔSCF core-level binding energy from a ground state and a spin-polarised core-hole run, 4 runs (80 atoms, 4 k-points): 43 to 58 s each on 16 vCPUs (AMD EPYC), summing to 3.5 min.", "Together these used 36 vCPU-hours."]}}